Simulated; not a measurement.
{"formula": "La4NiGa", "space_group": "P2_1/m", "property": "electric field gradients and quadrupole couplings", "method": {"name": "r²SCAN", "program": "our DFT code", "known_error": "These runs use our DFT code's usual PAW data, as the ground state did."}, "notes": ["The gradients are for atoms at rest. Vzz is the tensor's principal value of largest size. A coupling is the size of eQVzz/h, for the isotope's tabulated quadrupole moment Q (Stone, IAEA, INDC(NDS)-0833, 2021). A site's number counts its element's sites in the structure's order.", "At La1, La2, La3 and Ni, a coarser mesh of k-points may change the gradient by up to a quarter, or by 0.04 × 10²¹ V/m² where it is small.", "The gradients are those of the magnetic state, whose order, uneven filling of the orbitals or slight distortion can give a site a gradient or an asymmetry that the structure's symmetry forbids. Where it makes a site's atoms differ, the largest is given. An NQR line leaves out the hyperfine field of that order, which would split it.", "The remaining notes are on the crystal's structure and ground state.", "r²SCAN can give a metal moments that are too large, or that the real one lacks, and can choose the wrong order."], "caution": "Some of these results are doubtful; see the notes after them.", "structure": {"cell": {"a": 6.252, "b": 7.109, "c": 8.136, "beta": 95.35}, "sites": [["La", "2e", 0.1005, 0.25, 0.0698], ["La", "2e", 0.857, 0.25, 0.6105], ["La", "4f", 0.4093, 0.4986, 0.7724], ["Ni", "2e", 0.6768, 0.25, 0.9503], ["Ga", "2e", 0.2938, 0.25, 0.4436]], "relaxed_in": "r²SCAN", "starting_structure": "a calculated one from the Alexandria database"}, "values": {"sites": {"La1": {"Vzz_1e21_V_per_m2": 8.71, "asymmetry": 0.95, "isotope": "139La", "quadrupole_coupling_size_MHz": 43.4, "highest_NQR_line_MHz": 8.4}, "La2": {"Vzz_1e21_V_per_m2": 5.78, "asymmetry": 0.6, "isotope": "139La", "quadrupole_coupling_size_MHz": 28.8, "highest_NQR_line_MHz": 5.93}, "La3": {"Vzz_1e21_V_per_m2": -12.1, "asymmetry": 0.86, "isotope": "139La", "quadrupole_coupling_size_MHz": 60.3, "highest_NQR_line_MHz": 11.9}, "Ni": {"Vzz_1e21_V_per_m2": 6.28, "asymmetry": 0.06, "isotope": "61Ni", "quadrupole_coupling_size_MHz": 24.6, "highest_NQR_line_MHz": 12.3}, "Ga": {"Vzz_1e21_V_per_m2": -4.07, "asymmetry": 0.51, "Vzz_axis": "at 40° to its shortest bond (to La)", "isotope": "69Ga", "quadrupole_coupling_size_MHz": 16.8, "highest_NQR_line_MHz": 8.77}}}, "ground_state": {"method": "r²SCAN", "program": "our DFT code", "energy_above_hull_meV_per_atom": 50, "magnetic_order": "antiferromagnetic"}, "notes_on_the_results": {"notes": ["By Löwdin's projections in our DFT code, Ga's p orbital along the axis of Vzz holds 0.79 electrons, and the two across it 0.81 each on average. These counts move charge from anions to cations, so they compare only between sites with like neighbours, and to about 0.03 electron. In our tests an imbalance of under 0.2 electron followed the gradient poorly.", "The gradient at Ni is less sure than the known error says. In our repeats of gradients over 0.3 × 10²¹ V/m² that passed our other checks, our DFT code's and VASP's sizes differed by over a quarter at 17 of 48 sites of Ni, against 4% of the sites of most other elements.", "Where the asymmetry is near 1, Vzz's sign and axis say little."]}, "run_times": {"this_property": ["Our DFT code, r²SCAN single point with electric field gradients (12 atoms, 560 k-points, spin-polarised): 13 min on 16 vCPUs (Intel Xeon).", "Our DFT code, r²SCAN single point with electric field gradients on a coarser k-mesh as a check (12 atoms, 252 k-points, spin-polarised): 5.5 min on 16 vCPUs (Intel Xeon).", "Our DFT code, r²SCAN single point, 2 runs (12 atoms, 252 k-points, spin-polarised): 2.5 to 11 min each on 16 vCPUs.", "Together these used 8.6 vCPU-hours."]}}